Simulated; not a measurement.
{"formula": "Nb8Ir", "space_group": "I4/mmm", "property": "optical response and colour of a metal", "method": {"name": "r²SCAN", "program": "dft", "known_error": "In our tests on 21 metals, its reflectance near 633 nm missed the measured one by 4 percentage points in the median, but by 19 to 28 in copper, TiN and AuAl₂, and in an earlier test by 38 in VN."}, "notes": ["The spectrum is that of independent particles, without local fields or spin–orbit coupling. The free electrons' damping isn't calculated, but taken as 0.1 eV. The transitions between bands are smeared by 0.1 eV, and their lifetimes, which would smooth peaks and dips, are left out.", "A reflectance is a flat surface's at normal incidence, and the colour is that of its mirror reflection in daylight. They and ε are means over polarisations. The film is free-standing and has that mean ε, and the sunlight is AM1.5G. The sphere is far smaller than the wavelength, and a value for a range is a mean over photon energy.", "The lowest plasmon is taken as the first energy at which ε₁ rises through zero with an ε₂ under 2, or under 5 if that zero is sharp. The strongest peak of energy loss can lie far higher. Over 8 eV ε₁ often grazes zero, so the plasmon can be many eV wide, and another zero could have counted. Its energy hasn't been tested against measurement."], "structure": {"cell": {"a": 9.764, "c": 3.299}, "sites": [["Nb", "8h", 0.3361, 0.3361, 0], ["Nb", "8i", 0.3302, 0, 0], ["Ir", "2a", 0, 0, 0]], "relaxed_in": "r²SCAN", "starting_structure": "a guess, made by putting other elements into a known structure and scaling its cell"}, "values": {"unscreened_plasma_energy_of_free_electrons_eV": 5.73, "least_unscreened_plasma_energy_over_polarisations_eV": 5.11, "polarisation_of_plasmon_and_onset": "along c", "lowest_plasmon_eV": 11.24, "interband_onset_eV": null, "reflectance_percent": {"450 nm": 58, "550 nm": 64, "633 nm": 67, "650 nm": 68}, "permittivity_at_633_nm": {"ε1": -12, "ε2": 30}, "interband_ε2": {"0.5 eV": 125, "0.75 eV": 77, "1 eV": 50, "1.25 eV": 41, "1.5 eV": 36, "2 eV": 28, "3 eV": 17, "5 eV": 18}, "plasmonic_quality_−ε1/ε2_at_633_nm": 0.39, "colour_CIELAB": {"L*": 84, "a*": 0, "b*": 6, "C*": 6}, "sunlight_absorbed_by_an_opaque_piece_percent": 31, "daylight_through_a_10_nm_film_percent": 16, "width_of_hyperbolic_range_eV": 0.0, "absorption_of_a_small_sphere_in_water_um2_per_um3": {"400 to 700 nm": 12, "700 to 1350 nm": 3.2}, "mean_interband_ε2_from_800_to_2500_nm": 60}, "ground_state": {"method": "r²SCAN", "program": "dft", "energy_above_hull_meV_per_atom": 15, "magnetic_order": "none"}, "notes_on_the_results": {"notes": ["The free electrons' plasma energy is 5.73 eV (5.1 across c and 6.8 along c). The plasmon is given for light polarised along c, where the crystal conducts best. That polarisation's ε₁ first rises through zero at 4.42 eV, but with an ε₂ of 16 that is too damped to count as a plasmon. The lowest zero that is sharp, or has little loss, is the plasmon at 11.24 eV.", "Up to 8 eV, the mean ε₂ of the transitions between bands has a local peak of 20 at 4.6 eV. For light polarised along c, the ε₂ of the transitions between bands is already over 1 at 0.3 eV, the lowest energy that is looked at, so no onset is given. A clear window, in which it stays under 1 just above the plasmon, is looked for only where the plasmon lies under 5 eV.", "At 633 nm, depending on the polarisation, it reflects 66% across c and 70% along c, a contrast of 3 points by the unrounded values.", "The absorption of a small sphere of it in water has no strong, clear peak between 0.5 and 5 eV, but rises to 29 μm² per μm³ by 5 eV. The sphere's plasmon needs ε₁ near −3.5 and a small ε₂.", "From 4.03 eV to 4.36 eV, ε₁ is negative for one polarisation and positive for another, and that is the widest of several such stretches. But to count as hyperbolic it has to be larger in size than ε₂ in both, and no such range is 0.05 eV wide. Within that stretch it comes nearest at 4.16 eV, where ε is 0.34 + 17i across c and −1.5 + 15i along c."]}, "run_times": {"this_property": ["r²SCAN single point with independent-particle optics (9 atoms, 375 k-points, 155 bands, k·p interpolation between the k-points): 91 s on 4 vCPUs (Intel Xeon)."]}}